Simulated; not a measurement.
{"material": "Cmcm ZrTe₅(010) on Pm-3m NiAl(110)", "family": "joints between two conductors", "design": {"substrate": "NiAl", "film": "ZrTe5", "fit": 1}, "method": "One abrupt interface between two stoichiometric slabs in vacuum, at 0 K, with the film strained to the substrate. Indices are on the axes of each space group's standard setting. Each crystal was relaxed beforehand in r²SCAN+rVV10 in VASP. The learned potential PET-MAD ranked its faces and endings, and with D3 chose the arrangement, and but for magnetic metals and some other magnets set the film's thinning and inner displacements and each slab's far face, which DFT holds as they are. r²SCAN+rVV10 in our DFT code (PAW, 480 eV, dipole correction) relaxed up to 6 Å on each side of the interface, and the same atoms of each slab alone, for up to three pairs of endings. The values are those of the pair with the highest work of separation less the cost of its two cuts, which is the potential's less what the bare slabs gain in DFT.", "check_against_measurements": {"summary": "The works were compared with published values for 30 pairs. The 6 pairs of solid elements, whose values rest on estimated surface energies, were 0.27 J/m² off (root mean square), but the 24 of a metal on a carbide, nitride or boride, mostly measured as liquid drops and then raised by 28% (the median by which the solid metals' calculated surface energies exceed their liquids' measured surface tensions), were 1.3 J/m² too high on average, and their differences hardly beat predicting none (1.15 against 1.26 J/m²). The work functions of 41 faces, nearly all of elements, were 0.31 eV off, and 0.11 eV too low on average. Works between other compounds, and the distance, are unchecked. About a fifth of the library was added after this comparison: most of its magnets, ordered alloys and semimetals, every crystal of over 24 atoms, and those with Pr, Nd or a noble gas.", "properties": {"work of separation": {"bar": "missed, with an error in a change of 1.18 J/m², against a bar of 0.45 and 1.44 for predicting no change", "least_change_taken_as_resolved": "1.45 J/m²"}, "contact potential": {"bar": "missed, with an error in a change of 0.41 eV, against a bar of 0.30 and 0.82 for predicting no change", "least_change_taken_as_resolved": "0.45 eV"}}}, "warnings": ["Nothing tests how far the two crystals would react in time, or whether this interface could be grown. Other faces, endings or oxygen contents can give very different values."], "caution": "Some of these results are doubtful; see the notes after them.", "substrate": {"formula": "NiAl", "space_group": "Pm-3m", "lattice_lengths_A": [2.857, 2.857, 2.857], "face": "(110)", "cells_in_the_ending": 1, "outer_planes_before_relaxing": "NiAl, NiAl at 2.0 Å", "on_the_relaxed_bare_face": "each element's outermost atom lies at a depth of 0.0 Å for Al and 0.2 Å for Ni", "bare_work_function_eV": 4.93}, "film": {"formula": "ZrTe5", "space_group": "Cmcm", "lattice_lengths_A": [4.016, 14.85, 13.684], "face": "(010)", "cells_in_the_ending": 1, "outer_planes_before_relaxing": "Te₂, ZrTe at 1.6 Å, Te₂ at 2.1 Å", "on_the_relaxed_bare_face": "each element's outermost atom lies at a depth of 0.0 Å for Te and 1.7 Å for Zr", "note": "The lattice lengths are the unstrained crystal's, and the bare levels the strained film's.", "bare_work_function_eV": 4.64}, "fit": "1 cell of ZrTe₅(010) on 5 of NiAl(110), with [100] along [1-10], in 57.7 Å² and 84 atoms; the film is strained by +4.4% and +0.6% in the plane and −1.0% along its normal", "values": {"work_of_separation_J_per_m2": 0.81, "shortest_distance_across_A": 2.5, "contact_potential_eV": -0.28}, "standard_errors": {"contact_potential_eV": 0.14}, "definitions": {"work_of_separation_J_per_m2": "The energy to part the interface into two relaxed slabs, with the film still strained.", "shortest_distance_across_A": "The shortest distance between an atom of the substrate and one of the film.", "contact_potential_eV": "The film's work function less the substrate's, on the bare faces that join.", "standard_errors": "Rough allowances for tied endings, a field in a slab, charge in r²SCAN's bands or a semimetal's gap on the k-mesh. They aren't statistical, and leave out the method's own error."}, "search": ["the learned potential PET-MAD, with D3's dispersion, relaxed 32 placings, and has a work of separation of 0.84 J/m² for this one", "NiAl ends, before relaxing and in one cell of its face, in NiAl, NiAl at 2.0 Å", "ZrTe₅ ends, before relaxing and in one cell of its face, in Te₂, ZrTe at 1.6 Å, Te₂ at 2.1 Å"], "other_endings": [], "bonding": "shortest distance across 2.50 Å (Te–Ni, the film's atom first); contacts within 1.17 times their covalent radii and 0.7 Å of both atoms' shortest: Te–Ni 6.9 per nm² at 2.50–2.70 Å, Te–Al 6.9 per nm² at 2.95–2.96 Å", "structure": {"cell_A": [[0.0, 4.041, 0.0], [-14.286, 0.0, 0.0], [0.0, 0.0, 38.4]], "symbols": "Ni Al Ni Al Ni Al Ni Al Ni Al Ni Al Ni Al Ni Al Ni Al Ni Al Ni Al Ni Al Ni Al Ni Al Ni Al Ni Al Ni Al Ni Al Ni Al Ni Al Ni Al Ni Al Ni Al Ni Al Ni Al Ni Al Ni Al Ni Al Ni Al Ni Al Te Te Te Zr Te Te Te Te Zr Te Te Te Te Te Te Zr Te Te Te Te Zr Te Te Te", "substrate_atoms": 60, "positions_from_the_learned_potential_A": [[-11.43, 2.02, 7.0], [-10.0, 0.0, 6.86], [-11.43, 4.04, 8.98], [-10.0, 2.02, 8.92], [-11.43, 2.02, 10.94], [-10.0, 4.04, 10.95], [-11.43, 0.0, 12.96], [-10.0, 2.02, 12.98], [-11.46, 2.03, 14.99], [-10.01, 0.0, 14.98], [-11.55, 0.01, 16.92], [-10.06, 2.03, 16.96], [-8.57, 2.02, 7.0], [-7.14, 0.0, 6.86], [-8.57, 4.04, 8.98], [-7.14, 2.02, 8.92], [-8.57, 2.02, 10.94], [-7.14, 4.04, 10.95], [-8.57, 0.0, 12.97], [-7.15, 2.02, 12.98], [-8.57, 2.02, 15.05], [-7.13, 0.0, 14.98], [-8.57, 0.01, 17.01], [-7.09, 2.03, 16.96], [-5.71, 2.02, 7.0], [-4.29, 0.0, 6.86], [-5.72, 4.04, 8.98], [-4.29, 2.02, 8.92], [-5.71, 2.02, 10.94], [-4.29, 4.04, 10.95], [-5.72, 0.0, 12.96], [-4.29, 2.02, 12.96], [-5.68, 2.03, 14.99], [-4.25, 0.0, 14.96], [-5.59, 0.01, 16.92], [-4.18, 2.03, 17.01], [-2.86, 2.02, 7.0], [-1.43, 0.0, 6.86], [-2.86, 4.04, 8.98], [-1.43, 2.02, 8.92], [-2.86, 2.02, 10.94], [-1.43, 4.04, 10.95], [-2.86, 0.0, 12.95], [-1.43, 2.02, 12.93], [-2.82, 2.02, 14.92], [-1.43, 0.0, 14.96], [-2.81, 0.01, 16.89], [-1.43, 2.03, 17.16], [-14.29, 2.02, 7.0], [-12.86, 0.0, 6.86], [-0.0, 4.04, 8.98], [-12.86, 2.02, 8.92], [-14.29, 2.02, 10.94], [-12.86, 4.04, 10.95], [-14.29, 0.0, 12.95], [-12.86, 2.02, 12.96], [-0.04, 2.02, 14.92], [-12.89, 0.0, 14.96], [-0.05, 0.01, 16.9], [-12.96, 2.03, 17.02], [-2.8, 4.01, 31.54], [-0.05, 4.01, 31.52], [-8.73, 1.98, 30.18], [-1.44, 1.99, 29.83], [-11.25, 4.01, 29.45], [-5.89, 4.01, 29.48], [-13.04, 1.99, 28.31], [-4.09, 1.99, 28.34], [-8.58, 4.0, 27.99], [-1.59, 4.01, 27.65], [-7.21, 1.98, 26.29], [-9.96, 1.98, 26.29], [-2.81, 1.99, 24.22], [-0.06, 1.99, 24.23], [-8.6, 4.0, 22.76], [-1.44, 4.01, 22.57], [-11.27, 2.0, 22.15], [-5.88, 1.99, 22.15], [-13.16, 4.01, 21.04], [-3.99, 4.02, 21.03], [-8.57, 1.99, 20.65], [-1.47, 1.99, 20.31], [-6.86, 4.01, 19.1], [-10.28, 4.02, 19.09]], "relaxed_positions_A": [[-11.43, 2.02, 7.0], [-10.0, 0.0, 6.86], [-11.43, 4.04, 8.98], [-10.0, 2.02, 8.92], [-11.43, 2.02, 10.94], [-10.0, 4.04, 10.95], [-11.41, 0.0, 12.97], [-9.99, 2.02, 12.99], [-11.46, 2.02, 15.03], [-10.0, -0.0, 15.0], [-11.55, -0.0, 16.92], [-10.05, 2.02, 16.99], [-8.57, 2.02, 7.0], [-7.14, 0.0, 6.86], [-8.57, 4.04, 8.98], [-7.14, 2.02, 8.92], [-8.57, 2.02, 10.94], [-7.14, 4.04, 10.95], [-8.57, 0.0, 12.99], [-7.15, 2.02, 12.99], [-8.57, 2.02, 15.07], [-7.14, -0.0, 15.0], [-8.57, 0.0, 17.1], [-7.1, 2.02, 16.99], [-5.71, 2.02, 7.0], [-4.29, 0.0, 6.86], [-5.72, 4.04, 8.98], [-4.29, 2.02, 8.92], [-5.71, 2.02, 10.94], [-4.29, 4.04, 10.95], [-5.73, 0.0, 12.97], [-4.3, 2.02, 12.97], [-5.68, 2.02, 15.03], [-4.26, -0.0, 14.96], [-5.6, -0.0, 16.92], [-4.19, 2.02, 17.03], [-2.86, 2.02, 7.0], [-1.43, 0.0, 6.86], [-2.86, 4.04, 8.98], [-1.43, 2.02, 8.92], [-2.86, 2.02, 10.94], [-1.43, 4.04, 10.95], [-2.86, 0.0, 12.96], [-1.43, 2.02, 12.94], [-2.82, 2.02, 14.95], [-1.43, -0.0, 14.94], [-2.79, -0.0, 16.87], [-1.43, 2.02, 17.19], [-14.29, 2.02, 7.0], [-12.86, 0.0, 6.86], [-0.0, 4.04, 8.98], [-12.86, 2.02, 8.92], [-14.29, 2.02, 10.94], [-12.86, 4.04, 10.95], [-14.28, 0.0, 12.95], [-12.85, 2.02, 12.97], [-0.04, 2.02, 14.95], [-12.89, -0.0, 14.96], [-0.07, -0.0, 16.87], [-12.96, 2.02, 17.03], [-2.79, 4.02, 31.65], [-0.05, 4.02, 31.63], [-8.73, 1.99, 30.29], [-1.43, 2.0, 29.94], [-11.24, 4.02, 29.56], [-5.89, 4.02, 29.59], [-13.04, 2.0, 28.42], [-4.08, 2.0, 28.45], [-8.58, 4.01, 28.1], [-1.59, 4.02, 27.76], [-7.2, 2.0, 26.4], [-9.95, 1.99, 26.4], [-2.81, 2.0, 24.33], [-0.06, 2.0, 24.34], [-8.59, 4.02, 22.69], [-1.43, 4.02, 22.67], [-11.21, 2.01, 22.2], [-5.93, 1.99, 22.19], [-13.16, 4.01, 21.14], [-3.98, 4.03, 21.13], [-8.58, 2.0, 20.53], [-1.44, 2.0, 20.44], [-6.79, 4.03, 19.12], [-10.36, 4.03, 19.12]], "largest_force_eV_per_A": 0.045}, "notes_on_the_results": {"warnings": ["ZrTe₅ has few states at its Fermi level, which its faces, strain or doping can therefore move, and it's calculated without spin–orbit coupling. On this k-mesh its slab shows a gap of 0.27 eV, within which that level is unsure, and the standard errors allow half of it."]}, "run_times": ["structure search with the learned potential PET-MAD and D3 (84 atoms): 223 s on 16 vCPUs (AMD EPYC).", "r²SCAN+rVV10 relaxation of a slab in our DFT code, 3 runs (24 to 84 atoms): 25 to 149 s each on 16 vCPUs (AMD EPYC, Intel Xeon).", "r²SCAN+rVV10 single point of a slab in our DFT code, 3 runs (24 to 84 atoms): 56 to 324 s each on 16 vCPUs (AMD EPYC, Intel Xeon)."]}